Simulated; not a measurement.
{"step": "Cu(P(CH3)3)(acac)* → Cu(P(CH3)3)* + acac*", "covered_by": "acac*, 3 in the cell, or 1.6 a nm²", "abbreviations": {"acac": "acetylacetonate, C5H7O2"}, "face": "θ-CuAl₂(001)", "about": "Part of a network of reactions for the thermal atomic layer deposition of CuAl2 on itself. The slab was cut from the crystal at rev-vdW-DF2's lattice (a = 6.044, c = 4.870 Å), and is 7.1 Å thick, with its lowest 55% of atoms held and Al outermost. In rev-vdW-DF2 it had the lowest surface energy of 29 endings of 9 low-index faces that aren't polar, each in its smallest cell, at chemical potentials midway between those of the film's equilibria with its two neighbouring solids. In rev-vdW-DF2's tests of this slab with Cl, CO and an adatom, a finer k-mesh than the energies' moved an energy of adsorption by up to 0.07 eV (5.8%), a wider cell (where the site was the same) by 0.02 eV (1.8%), and more held layers by 0.10 eV (8.0%), where the percentages are of those energies' mean size. The film is taken to be this form of the crystal, though it may grow in another, or be amorphous.", "method": "Plane-wave PAW DFT in our DFT code. rev-vdW-DF2 made the structures and vibrations, from starts that learned potentials proposed, and r²SCAN+rVV10, optB88-vdW and RPBE are single points on those structures. optB88-vdW is close kin to rev-vdW-DF2, so their agreement shows little. RPBE has no dispersion, so it binds large fragments too weakly, to the slab and to each other. A star marks what is adsorbed. Energies are electronic, with no zero-point energy unless they say so. PET-MAD ran with D3 dispersion. The slab is Al80Cu30, with its lowest 60 atoms held, in a cell of 1.83 nm² by 27.5 Å, with a dipole correction. Its k-mesh is 2×2 shifted for structures and 3×3 for energies, which are extrapolated from a Gaussian smearing of 0.2 eV. Each energy had a search for lower electronic states. rev-vdW-DF2's also tested for a magnet, and the other methods have spin only where it found one. In a bond or a structure the slab's atoms are marked (s) and the layer's (l), and z is from the slab's highest atom under the layer alone. Atoms count as bonded within 1.22 times the sum of their covalent radii plus 0.1 Å, and hollows of different stacking aren't told apart. Wavenumbers are with the slab held still, so by the reduced mass the stretch of a bond to one of its atoms is too low, by up to about half where that atom is much the lighter. The layer is held still too, so the stretch of a heavy atom's bond to one of its light atoms can be several times too low. The layer's copies are spectators, and whatever the equation names is added to them. Every structure has that same count, which stay whole on the slab but are arranged anew, and its energy is taken against the layer alone, as its own search arranged it, which needn't be the lowest way. What is added can squeeze the spectators into the rest of a small cell, which can cost more than on a wide face at this coverage. Only a metal atom that is added, bare or in a complex, may bond to spectators, and not if one of its ligands is their like. Any other bond to one counts as another species, and so as another step. Whether such a layer would form, or last at a process's temperature, isn't tested here. Each reactant and product is at its lowest found, in a cell of its own with the whole layer. But Cu(P(CH3)3)(acac)* was sought by landing the free molecule, so a lower form may lie behind a barrier. A path may pass through such a form, and the values still count from the given one.", "the_layer_alone_in_rev-vdW-DF2": {"copies_by_their_bonds": {"C to 1 Al; O to 2 Al (×2)": 2, "C to 1 Al; O to 1 Al; O to 2 Al": 1}, "it_rebuilds_the_face": "It moves atoms of the slab by up to about 0.9 Å."}, "search": "The learned potential PET-MAD began 64 scans, tried tops in 96 further arrangements of the spectators, and refined the lowest. DFT tried 3 of its lowest paths, and a lower one may exist. Moves between sites, of the spectators too, are taken to be faster than the step.", "known_errors": ["Against 15 barriers of small molecules on Ru, Rh, Ir and NiAl, derived from measurements (three are those of functionals that match molecular beams, one of them RPBE), the mean absolute error was 0.41 eV (46% of the mean size) in rev-vdW-DF2, 0.50 (55%) in r²SCAN+rVV10, 0.35 (39%) in optB88-vdW and 0.16 (18%) in RPBE. On average rev-vdW-DF2 put the 7 from the gas 0.56 eV (77%) too low, the 5 splittings on the surface 0.29 eV (31%) too low and the 3 recombinations 0.28 eV (22%) too high. In rev-vdW-DF2, 29 differences between them of over 0.2 eV (0.87 on average) were 58% off, and 86% had the right sign. So rev-vdW-DF2 missed our pass mark (0.2 eV and 25%, with differences under 50% off and 85% right in sign). RPBE met it. Trends between faces are barely tested. No measured case had a halogen, a precursor or a large ligand, or was on Mo or a silicide.", "In all 26 whole reactions that were checked against tabulated enthalpies (of metal halides, carbonyls and RuO₄), all four methods put the way from the gaseous precursor to the film too far uphill, by a mean 1.6 to 1.9 eV a molecule (47% to 57% of the mean size). Their spread doesn't show this error, and how it's shared among the steps is unknown.", "That check is of clean faces. Among spectators only two values were checked, water's binding among O on Ru and CO's barrier to burning among O on Rh (with 0.44 of a layer, against the measured 0.5), and the mean absolute error was 0.18 eV (20% of the mean size) in rev-vdW-DF2, 0.33 (37%) in r²SCAN+rVV10, 0.18 (21%) in optB88-vdW and 0.27 (30%) in RPBE. These are too few for a pass.", "A lower arrangement may exist. A fragment that is no step's reactant has seldom had such a start.", "Of 161 random states and tops on covered faces, a search twice as long from another seed found one lower by over 0.1 eV for 29 (18%), by 1.12 eV at most, and only a higher one for 25. It found one for 1 of the 2 that had none.", "In 14 random cases with no spin in the narrower cells, VASP's r²SCAN+rVV10 gave the saddles' heights over their two ends within 0.008 eV of this program's on average (1.0% of their mean size), and 0.04 eV at worst."], "outcome": "On the lowest proposed path DFT couldn't converge this step's saddle, so the barrier is only an estimate, which may be too high or too low. The top is no stationary point: DFT relaxed it with its reacting coordinates held where PET-MAD's path was highest, and with springs on any other bond within the adsorbate that was about to part. ", "top_above_the_free_molecule_eV": {"clean": {"rev-vdW-DF2": -3.55, "r²SCAN+rVV10": -3.79, "optB88-vdW": -3.79, "RPBE": -1.59}}, "in_rev-vdW-DF2": {"apart": {"Cu(P(CH3)3)(acac)*": "Cu to 3 Al; O to 1 Al; C to 1 Al; O to 2 Al"}, "at_the_top": {"bonds_to_the_slab_Å": {"Cu1–Al(s)": [2.31, 2.46, 2.57], "Cu1–Cu(s)": [2.74], "O7–Al(s)": [1.81], "C10–Al(s)": [2.07], "O15–Al(s)": [1.85, 1.91]}, "own_bonds_Å": {"C2–C6": 1.5, "C6–O7": 1.36, "C6–C8": 1.35, "C8–C10": 1.48, "C10–C11": 1.52, "C10–O15": 1.53, "Cu1–P20": 2.25, "C16–P20": 1.84, "P20–C21": 1.83, "P20–C25": 1.84}, "bader_charge_e": -3.07, "bader_charges_e": {"Cu1": -0.73, "C2": 0.03, "C6": 0.54, "O7": -1.35, "C8": -0.08, "C10": -0.2, "C11": 0.02, "O15": -1.42, "C16": -0.54, "P20": 1.52, "C21": -0.53, "C25": -0.51}, "work_function_eV": {"the_layer_alone": 3.51, "with_it": 3.13}, "to_the_nearest_spectators_Å": ["H13–H(l) 2.30", "Cu1–H(l) 2.75", "H12–O(l) 2.83"], "structure_Å": "Cu1 0.00 0.00 0.47; C2 -2.80 -1.54 2.92; H3 -2.70 -0.58 2.37; H4 -3.69 -1.50 3.56; H5 -1.91 -1.64 3.57; C6 -2.87 -2.68 1.94; O7 -1.82 -2.74 1.09; C8 -3.91 -3.55 1.91; H9 -4.72 -3.39 2.63; C10 -4.13 -4.70 1.00; C11 -4.63 -5.89 1.80; H12 -5.58 -5.64 2.28; H13 -4.81 -6.77 1.15; H14 -3.90 -6.18 2.58; O15 -2.84 -5.11 0.29; C16 1.14 -2.06 2.90; H17 1.78 -2.56 2.16; H18 1.56 -2.19 3.91; H19 0.14 -2.53 2.84; P20 1.02 -0.29 2.45; C21 2.78 0.24 2.57; H22 3.20 -0.02 3.55; H23 3.36 -0.24 1.77; H24 2.85 1.33 2.42; C25 0.34 0.48 3.98; H26 0.47 1.57 3.92; H27 -0.73 0.26 4.08; H28 0.88 0.10 4.87; Cu(s) 1.41 0.37 -1.86; Al(s) -0.33 1.98 -0.95; Al(s) -2.09 -0.51 -0.95; Al(s) 0.42 -1.79 -0.92; Al(s) -2.03 -3.57 -0.50; Al(s) -5.18 -4.05 -0.67; Al(s) -3.08 -6.45 -0.96; H(l) -6.40 -8.30 1.79; H(l) -2.02 1.64 1.36; O(l) -7.72 -4.82 0.63"}}, "doubts": ["The barrier to getting through the layer from the gas has no estimate here, and may be what limits this step.", "Some of these results are doubtful; see the notes after them."], "notes_on_the_results": {"doubts": ["Cu(P(CH3)3)(acac)*, with the layer, moves an atom of the slab by about 0.89 Å, so it doesn't simply lie on the face as that was cut.", "In rev-vdW-DF2 1 of 5 starts of Cu(P(CH3)3)(acac)* didn't stay as they were. The lowest of those became Cu(P(CH3)3)* + acac*, 0.34 eV above the given state, which may be short-lived.", "On PET-MAD 16 of 112 starts of Cu(P(CH3)3)(acac)* broke up, so it may split where it reaches the slab, as most of those starts put it in a ready hole in the layer. Its state is only the lowest that stayed whole."]}, "run_times": ["a search for a fragment's layers with the learned potential PET-MAD (250 atoms): 6,349 s on 16 vCPUs (AMD EPYC).", "anneals by molecular dynamics, and relaxations with a learned potential, and not DFT (152 atoms): 134 s on one shared H100.", "relaxations with a learned potential, and not DFT (152 atoms): 2 s on one shared H100.", "rev-vdW-DF2 relaxation of a slab in our DFT code, 5 runs (152 atoms): 220 to 993 s each on 16 vCPUs (AMD EPYC, Intel Xeon).", "rev-vdW-DF2 single point on a slab in our DFT code, with a search for lower electronic states, 3 runs (152 to 180 atoms): 158 to 565 s each on 16 vCPUs (AMD EPYC, Intel Xeon).", "a search for a fragment's poses with the learned potential PET-MAD (138 atoms): 2,880 s on 16 vCPUs (AMD EPYC).", "a search for a step's saddles with the learned potential PET-MAD, 2 runs (138 to 180 atoms): 1,628 to 6,822 s each on 16 vCPUs (AMD EPYC).", "a search for a fragment's poses among spectators with the learned potential PET-MAD (180 atoms): 3,648 s on 16 vCPUs (AMD EPYC).", "rev-vdW-DF2 search for a saddle and its ends in our DFT code, with the learned potential PET-MAD choosing the steps (180 atoms): 8,890 s on 16 vCPUs (Intel Xeon).", "r²SCAN+rVV10 single point on a slab in our DFT code, with a search for lower electronic states, 2 runs (152 to 180 atoms): 210 to 436 s each on 16 vCPUs (AMD EPYC, Intel Xeon).", "optB88-vdW single point on a slab in our DFT code, with a search for lower electronic states, 2 runs (152 to 180 atoms): 109 to 188 s each on 16 vCPUs (AMD EPYC, Intel Xeon).", "RPBE single point on a slab in our DFT code, with a search for lower electronic states, 2 runs (152 to 180 atoms): 72 to 261 s each on 16 vCPUs (AMD EPYC, Intel Xeon).", "rev-vdW-DF2 force constants of an adsorbate by finite differences in our DFT code, 5 runs (180 atoms): 857 to 2,095 s each on 16 vCPUs (AMD EPYC, Intel Xeon)."]}